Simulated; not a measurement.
{"formula": "BaLa2Se4", "space_group": "Pnma", "property": "phonon spectrum", "method": {"name": "harmonic phonons by finite displacements in r²SCAN+rVV10", "program": "The DFT code for the forces and phonopy 4.13 for the interpolation, with our own scripts for the force constants and sums", "known_error": "In our tests of r²SCAN on insulators without moments, the highest optical frequency at Γ, without any longitudinal shift, was typically 1.3% from the measured one (91 crystals) and the entropy at 298 K 1.2% (62), with nine in ten within about 6 and 4%, but one soft polar mode was 30% too low."}, "notes": ["The force constants are from frozen waves at 8 distinct wavevectors, on a superlattice that is at least 8 Å across.", "The LO–TO splitting is from Born charges and ε∞ found by perturbation theory with r²SCAN.", "The optical frequencies at Γ are without the shift of the longitudinal modes.", "On a superlattice under 10 Å across the displacements may be off by 5% or more, since it has few of the long waves on which they rest.", "The sums over the modes are given whether or not the crystal survives to each temperature, and leave out anharmonicity and thermal expansion.", "An instability between the calculated wavevectors could be missed, as could a weak one to a uniform strain.", "The Debye temperature is that of a Debye spectrum with the same mean frequency, and can lie far from the usual one, which rests on the sound waves.", "The dispersion's lines are in the reciprocal axes of the conventional cell, and run from Γ up to the wave that doubles the primitive cell. A point with * is interpolated, which is least sure for the lowest branches, and can make a real mode imaginary. At ζ = 0 the longitudinal modes have their shift for that direction. On a superlattice under 10 Å across, a low mode with * can be off by half or more, as one was in our test of HfVGe.", "Wavevectors q are in the reciprocal axes of the conventional cell.", "The remaining notes are on the crystal's structure and ground state.", "The gap in r²SCAN+rVV10 is typically 20 to 30% too narrow, by our tests."], "caution": "The crystal's structure or ground state is in some doubt; see the notes after the results.", "structure": {"cell": {"a": 12.42, "b": 4.46, "c": 15.631}, "sites": [["Ba", "4c", 0.2361, 0.25, 0.1573], ["La", "4c", 0.3947, 0.25, 0.4002], ["La", "4c", 0.4378, 0.25, 0.8908], ["Se", "4c", -0.0038, 0.25, 0.2814], ["Se", "4c", 0.1521, 0.25, 0.5095], ["Se", "4c", 0.2254, 0.25, 0.811], ["Se", "4c", 0.4396, 0.25, 0.5867]], "relaxed_in": "r²SCAN+rVV10", "starting_structure": "a calculated one from the Alexandria database"}, "values": {"has_imaginary_modes": false, "highest_frequency_cm-1": 209, "optical_frequencies_at_gamma_cm-1": [37, 40, 42, 44, 45, 52, 54, 55, 57, 58, 58, 58, 65, 66, 67, 70, 70, 70, 72, 78, 78, 78, 80, 84, 85, 86, 88, 90, 93, 95, 97, 106, 107, 107, 107, 107, 108, 108, 109, 109, 111, 118, 122, 122, 123, 124, 126, 126, 130, 131, 133, 134, 138, 138, 139, 139, 139, 139, 144, 146, 147, 149, 150, 150, 150, 151, 151, 154, 157, 157, 160, 169, 169, 172, 178, 178, 186, 194, 197, 200, 201], "highest_longitudinal_frequency_at_gamma_cm-1": 209, "frequencies_at_zone_boundary_cm-1": {"q = (0, 0, 1/2)": [21, 21, 25, 25, 39, 39, 46, 46, 52, 52, 53, 53, 54, 54, 60, 60, 65, 65, 67, 67, 76, 76, 79, 79, 81, 81, 84, 84, 89, 89, 93, 93, 100, 100, 102, 102, 107, 107, 108, 108, 108, 108, 113, 113, 119, 119, 124, 124, 124, 124, 128, 128, 133, 133, 138, 138, 139, 139, 139, 139, 142, 142, 148, 148, 149, 149, 151, 151, 151, 151, 153, 153, 163, 163, 170, 170, 180, 180, 191, 191, 196, 196, 205, 205], "q = (1/2, 0, 0)": [25, 25, 29, 29, 43, 43, 46, 46, 50, 50, 53, 53, 55, 55, 66, 66, 66, 66, 72, 72, 74, 74, 76, 76, 77, 77, 83, 83, 83, 83, 90, 90, 94, 94, 101, 101, 107, 107, 108, 108, 110, 110, 115, 115, 117, 117, 124, 124, 131, 131, 132, 132, 134, 134, 137, 137, 138, 138, 139, 139, 143, 143, 148, 148, 149, 149, 150, 150, 153, 153, 158, 158, 161, 161, 166, 166, 178, 178, 189, 189, 197, 197, 204, 204], "q = (1/2, 0, 1/2)": [33, 33, 34, 34, 36, 36, 39, 39, 50, 50, 60, 60, 61, 61, 64, 64, 65, 65, 65, 65, 74, 74, 75, 75, 76, 76, 76, 76, 86, 86, 94, 94, 97, 97, 99, 99, 107, 107, 108, 108, 112, 112, 117, 117, 118, 118, 124, 124, 132, 132, 132, 132, 134, 134, 138, 138, 139, 139, 139, 139, 140, 140, 144, 144, 149, 149, 150, 150, 154, 154, 156, 156, 164, 164, 166, 166, 177, 177, 192, 192, 198, 198, 203, 203], "q = (0, 1/2, 0)": [50, 50, 54, 54, 61, 61, 66, 66, 66, 66, 71, 71, 73, 73, 73, 73, 76, 76, 76, 76, 80, 80, 84, 84, 87, 87, 94, 94, 95, 95, 97, 97, 101, 101, 105, 105, 110, 110, 115, 115, 116, 116, 117, 117, 120, 120, 121, 121, 126, 126, 129, 129, 131, 131, 135, 135, 139, 139, 142, 142, 148, 148, 148, 148, 152, 152, 152, 152, 153, 153, 154, 154, 161, 161, 167, 167, 168, 168, 174, 174, 180, 180, 183, 183], "q = (0, 1/2, 1/2)": [51, 51, 54, 54, 63, 63, 65, 65, 66, 66, 69, 69, 72, 72, 73, 73, 75, 75, 76, 76, 81, 81, 84, 84, 85, 85, 94, 94, 96, 96, 97, 97, 102, 102, 106, 106, 111, 111, 115, 115, 116, 116, 116, 116, 117, 117, 125, 125, 127, 127, 129, 129, 131, 131, 134, 134, 139, 139, 142, 142, 148, 148, 149, 149, 149, 149, 153, 153, 154, 154, 156, 156, 157, 157, 168, 168, 172, 172, 174, 174, 176, 176, 185, 185], "q = (1/2, 1/2, 0)": [51, 51, 51, 51, 64, 64, 64, 64, 69, 69, 69, 69, 74, 74, 74, 74, 76, 76, 76, 76, 82, 82, 82, 82, 89, 89, 89, 89, 96, 96, 96, 96, 107, 107, 107, 107, 113, 113, 113, 113, 115, 115, 115, 115, 120, 120, 120, 120, 128, 128, 128, 128, 130, 130, 130, 130, 141, 141, 141, 141, 147, 147, 147, 147, 152, 152, 152, 152, 156, 156, 156, 156, 163, 163, 163, 163, 173, 173, 173, 173, 181, 181, 181, 181], "q = (1/2, 1/2, 1/2)": [52, 52, 52, 52, 65, 65, 65, 65, 69, 69, 69, 69, 72, 72, 72, 72, 75, 75, 75, 75, 82, 82, 82, 82, 90, 90, 90, 90, 96, 96, 96, 96, 108, 108, 108, 108, 111, 111, 111, 111, 116, 116, 116, 116, 121, 121, 121, 121, 127, 127, 127, 127, 131, 131, 131, 131, 140, 140, 140, 140, 147, 147, 147, 147, 152, 152, 152, 152, 157, 157, 157, 157, 160, 160, 160, 160, 174, 174, 174, 174, 181, 181, 181, 181]}, "dispersion_cm-1": {"(ζ, 0, 0)": {"ζ = 0": [0, 0, 0, 37, 41, 42, 44, 45, 52, 54, 55, 57, 58, 58, 58, 65, 66, 67, 70, 70, 70, 72, 78, 79, 79, 80, 85, 85, 86, 90, 90, 95, 97, 97, 106, 107, 107, 107, 107, 108, 108, 109, 109, 111, 118, 122, 122, 124, 126, 126, 130, 131, 132, 134, 138, 138, 139, 139, 139, 139, 139, 144, 146, 147, 149, 150, 150, 150, 151, 151, 157, 157, 160, 169, 169, 171, 177, 178, 186, 194, 196, 200, 201, 205], "ζ = 1/4*": [13, 15, 23, 36, 41, 42, 42, 46, 50, 50, 55, 56, 57, 59, 64, 64, 66, 68, 69, 69, 72, 73, 77, 77, 80, 80, 81, 83, 85, 88, 89, 94, 97, 98, 101, 104, 106, 107, 107, 108, 108, 109, 112, 114, 117, 120, 122, 125, 128, 131, 131, 131, 133, 134, 137, 138, 139, 139, 139, 139, 141, 142, 147, 149, 149, 150, 150, 151, 151, 154, 156, 157, 158, 167, 168, 168, 177, 178, 186, 194, 195, 198, 203, 205], "ζ = 1/2": [25, 25, 29, 29, 43, 43, 46, 46, 50, 50, 53, 53, 55, 55, 66, 66, 66, 66, 72, 72, 74, 74, 76, 76, 77, 77, 83, 83, 83, 83, 90, 90, 94, 94, 101, 101, 107, 107, 108, 108, 110, 110, 115, 115, 117, 117, 124, 124, 131, 131, 132, 132, 134, 134, 137, 137, 138, 138, 139, 139, 143, 143, 148, 148, 149, 149, 150, 150, 153, 153, 158, 158, 161, 161, 166, 166, 178, 178, 189, 189, 197, 197, 204, 204]}, "(0, ζ, 0)": {"ζ = 0": [0, 0, 0, 37, 40, 41, 44, 45, 52, 54, 55, 57, 58, 58, 58, 65, 66, 67, 70, 70, 70, 72, 78, 78, 79, 81, 85, 85, 86, 88, 90, 93, 95, 97, 107, 107, 107, 107, 108, 108, 109, 109, 109, 111, 118, 122, 123, 123, 124, 126, 126, 130, 131, 133, 134, 138, 138, 139, 139, 139, 144, 146, 147, 149, 149, 150, 150, 151, 151, 154, 157, 157, 160, 169, 169, 172, 178, 179, 186, 194, 197, 200, 201, 209], "ζ = 1/4*": [40, 43, 46, 50, 51, 54, 56, 58, 61, 62, 63, 64, 65, 69, 69, 75, 77, 77, 77, 79, 84, 84, 85, 85, 87, 88, 91, 92, 92, 95, 96, 97, 98, 100, 101, 104, 104, 107, 109, 110, 110, 111, 112, 113, 118, 118, 120, 121, 123, 125, 129, 129, 131, 131, 135, 137, 137, 138, 142, 143, 144, 145, 146, 146, 149, 151, 152, 154, 155, 156, 157, 159, 161, 162, 165, 165, 170, 170, 180, 181, 184, 187, 189, 200], "ζ = 1/2": [50, 50, 54, 54, 61, 61, 66, 66, 66, 66, 71, 71, 73, 73, 73, 73, 76, 76, 76, 76, 80, 80, 84, 84, 87, 87, 94, 94, 95, 95, 97, 97, 101, 101, 105, 105, 110, 110, 115, 115, 116, 116, 117, 117, 120, 120, 121, 121, 126, 126, 129, 129, 131, 131, 135, 135, 139, 139, 142, 142, 148, 148, 148, 148, 152, 152, 152, 152, 153, 153, 154, 154, 161, 161, 167, 167, 168, 168, 174, 174, 180, 180, 183, 183]}, "(0, 0, ζ)": {"ζ = 0": [0, 0, 0, 37, 40, 42, 44, 45, 52, 54, 55, 57, 58, 58, 58, 65, 66, 67, 70, 70, 70, 72, 78, 78, 80, 80, 85, 85, 88, 89, 90, 93, 97, 98, 106, 107, 107, 107, 107, 108, 108, 109, 109, 111, 118, 122, 122, 123, 124, 126, 126, 130, 131, 133, 134, 138, 138, 139, 139, 139, 144, 146, 147, 148, 149, 150, 150, 150, 151, 151, 154, 157, 160, 167, 169, 172, 178, 179, 186, 194, 197, 200, 200, 208], "ζ = 1/4*": [11, 13, 20, 30, 36, 42, 47, 49, 51, 53, 54, 56, 57, 57, 59, 60, 65, 65, 67, 69, 71, 74, 79, 80, 81, 82, 84, 86, 88, 91, 91, 92, 99, 99, 102, 105, 106, 107, 108, 108, 108, 108, 112, 112, 118, 121, 122, 123, 125, 125, 126, 130, 132, 134, 135, 138, 138, 139, 139, 139, 143, 145, 147, 149, 149, 150, 150, 151, 151, 151, 153, 154, 160, 168, 168, 174, 174, 182, 188, 193, 195, 199, 202, 208], "ζ = 1/2": [21, 21, 25, 25, 39, 39, 46, 46, 52, 52, 53, 53, 54, 54, 60, 60, 65, 65, 67, 67, 76, 76, 79, 79, 81, 81, 84, 84, 89, 89, 93, 93, 100, 100, 102, 102, 107, 107, 108, 108, 108, 108, 113, 113, 119, 119, 124, 124, 124, 124, 128, 128, 133, 133, 138, 138, 139, 139, 139, 139, 142, 142, 148, 148, 149, 149, 151, 151, 151, 151, 153, 153, 163, 163, 170, 170, 180, 180, 191, 191, 196, 196, 205, 205]}}, "density_of_states": {"bin_width_cm-1": 20, "percent_of_modes": [0, 2, 8, 15, 14, 15, 14, 17, 8, 5, 1]}, "mean_frequency_cm-1": 114, "mean_frequency_by_element_cm-1": {"Ba": 85, "La": 108, "Se": 124}, "debye_temperature_of_the_mean_frequency_K": 218, "widest_gap_cm-1": 0, "zero_point_energy_meV_per_atom": 21.2, "vibrational_free_energy_meV_per_atom": {"50 K": 20, "100 K": 14, "200 K": -13, "298 K": -51, "600 K": -213, "1000 K": -488}, "vibrational_entropy_J_per_K_mol_atoms": {"50 K": 6.3, "100 K": 17.4, "200 K": 32.6, "298 K": 42.2, "600 K": 59.4, "1000 K": 72.0}, "isochoric_heat_capacity_J_per_K_mol_atoms": {"50 K": 11.6, "100 K": 19.8, "200 K": 23.4, "298 K": 24.3, "600 K": 24.8, "1000 K": 24.9}, "isochoric_specific_heat_at_298_K_J_per_g_K": 0.232, "mean_on_site_force_constant_N_per_m": {"Ba": 64, "La": 113, "Se": 78}, "rms_displacement_along_one_axis_at_298_K_Å": {"Ba": 0.103, "La": 0.095, "Se": 0.101}, "rms_displacement_along_one_axis_at_0_K_Å": {"Ba": 0.04, "La": 0.037, "Se": 0.045}, "rms_displacement_by_axis_at_298_K_Å": {"Ba": {"a": 0.106, "b": 0.097, "c": 0.106}, "La": {"a": 0.099, "b": 0.086, "c": 0.1}, "Se": {"a": 0.104, "b": 0.098, "c": 0.102}}}, "ground_state": {"method": "r²SCAN+rVV10", "program": "dft", "energy_above_hull_meV_per_atom": 6, "magnetic_order": "none"}, "notes_on_the_results": {"notes": ["The zone's boundary is listed only where a wave doubles the cell. The softest mode there has 42% of its kinetic energy on Se, 38% on La and 20% on Ba, and moves the atoms mostly along a.", "The spectrum has no gap wider than 6 cm⁻¹.", "The remaining notes are on the crystal's structure and ground state.", "The crystal lies 6 meV per atom above another structure of this formula, one from the Materials Project in space group I-42d."]}, "run_times": {"this_property": ["r²SCAN+rVV10 single point, 115 runs: from 26 s (28 atoms, 32 k-points) to 11 min (56 atoms, 16 k-points) on 16 vCPUs (Intel Xeon), summing to 3.2 h.", "r²SCAN DFPT permittivity and Born charges with their ground state (28 atoms, 20 k-points, further k-points of its own for the field's response): 2.9 min on 16 vCPUs (Intel Xeon).", "phonopy, phonon spectrum and thermal properties from given force constants (28 atoms): 4 s on 4 vCPUs (AMD EPYC).", "phonopy, phonon density of states from given force constants (28 atoms): 2 s on 4 vCPUs (AMD EPYC).", "phonopy, phonon dispersion from given force constants (28 atoms): 2 s on 4 vCPUs (AMD EPYC).", "Together these used 53 vCPU-hours."]}}